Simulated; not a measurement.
{"formula": "PbMgO3", "space_group": "R3c", "property": "spin–orbit splittings at the band edges", "method": {"name": "r²SCAN with spin–orbit coupling", "program": "our DFT code", "known_error": "In our tests on 11 semiconductors with no atom heavier than tellurium, r²SCAN's split-off energies were typically 5% under the measured ones (in Carrier and Wei, arXiv:cond-mat/0403409), while its gaps are usually too narrow, and its spin splittings have had only one test against measurement (Sakano et al., arXiv:1205.3005)."}, "notes": ["The bands, and so the gap, were made self-consistent with spin–orbit coupling, with no atom moved.", "Coordinates of k are in the reciprocal axes of the conventional cell.", "The remaining notes are on the crystal's structure and ground state.", "The gap in r²SCAN is typically 20 to 30% too narrow, by our tests."], "caution": "The crystal's structure or ground state is in some doubt; see the notes after the results.", "values": {"r²SCAN_gap_without_the_coupling_eV": 1.34, "r²SCAN_gap_with_the_coupling_eV": 1.34, "valence_top_at": "near k = (0.17, 0.17, 0)", "conduction_bottom_at": "Γ", "valence_spin_splitting_meV": 19, "conduction_spin_splitting_meV": 0, "conduction_spin_splitting_coefficient_α_eV_Å": "under 0.05"}, "structure": {"cell": {"a": 5.397, "c": 14.343}, "sites": [["Pb", "6a", 0, 0, 0], ["Mg", "6a", 0, 0, 0.2129], ["O", "18b", 0.0463, 0.3593, 0.2786]], "relaxed_in": "r²SCAN", "starting_structure": "a calculated one, made by putting other elements into a structure from the Materials Project or the Crystallography Open Database and relaxing it with the learned potential PET-OMat"}, "ground_state": {"method": "r²SCAN", "program": "our DFT code", "energy_above_hull_meV_per_atom": 0, "magnetic_order": "none"}, "notes_on_the_results": {"notes": ["Without the coupling, neither edge is a threefold level that lies clear of the other bands, so no split-off energy is given.", "Spins at the valence edge: the band's two branches lie 19 meV apart. The edge is a valley away from the k-points at which time reversal makes them meet, so it has no linear coefficient.", "Spins at the conduction edge: the band's two branches lie within 1 meV of each other. Near Γ they have no splitting that is linear in k, or one with a coefficient under 0.05 eV Å. The fit gives about 0.035, which is too small to be resolved here.", "The remaining notes are on the crystal's structure and ground state.", "Only estimates put some other structures of this formula higher, so one may still be lower. They rest partly on a stored DFT result in VASP's r²SCAN, shifted by a fit to the scale of our DFT code's r²SCAN, and partly on structures that a learned potential relaxed, and DFT didn't."]}, "run_times": {"this_property": ["Our DFT code, r²SCAN+SOC single point with band energies (10 atoms, 108 k-points, with a search for the band edges over many further k-points): 7 s on 16 vCPUs (AMD EPYC)."]}}